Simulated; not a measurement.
{"formula": "Sr4AsPCl2", "space_group": "P2/m", "property": "relaxed structure and formation energy", "method": {"name": "r²SCAN+rVV10", "program": "dft"}, "notes": ["A learned potential took the relaxation's first steps, and DFT finished it. No distortion of lower symmetry was looked for, except any that an order of spins or orbitals brings, so the crystal may be unstable against one.", "The hull is built from a list of measured and predicted phases of these elements, in the same method. Most of those were relaxed by a learned potential and then loosely by DFT, which in a few left the potential's cell as it was.", "A label such as Sr1 counts that element's sites, in the structure's order.", "Our list of phases has no other structure of this formula, so none was compared.", "The gap in r²SCAN+rVV10 is typically 20 to 30% too narrow, by our tests."], "structure": {"cell": {"a": 7.465, "b": 4.451, "c": 7.711, "beta": 110.14}, "sites": [["Sr", "2m", 0.223, 0, 0.7377], ["Sr", "2n", 0.2242, 0.5, 0.2448], ["As", "1a", 0, 0, 0], ["P", "1f", 0, 0.5, 0.5], ["Cl", "1e", 0.5, 0.5, 0], ["Cl", "1g", 0.5, 0, 0.5]], "relaxed_in": "r²SCAN+rVV10", "before_relaxation": {"source": "a calculated one from the Alexandria database", "space_group": "P2/m", "cell": {"a": 7.656, "b": 4.471, "c": 7.784, "beta": 109.83}, "sites": [["Sr", "2m", 0.2181, 0, 0.7356], ["Sr", "2n", 0.2202, 0.5, 0.2457], ["As", "1a", 0, 0, 0], ["P", "1f", 0, 0.5, 0.5], ["Cl", "1e", 0.5, 0.5, 0], ["Cl", "1g", 0.5, 0, 0.5]]}}, "values": {"formation_energy_eV_per_atom": -1.983, "energy_above_hull_meV_per_atom": 19, "cohesive_energy_eV_per_atom": 4.11, "band_gap_eV": 1.57, "gap_is_direct": true, "least_direct_gap_eV": 1.57, "density_g_per_cm3": 3.64, "volume_Å3_per_atom": 30.07, "magnetic_order": "none", "dimensions_of_bonding": 3, "is_polar": false, "nearest_neighbours_Å": {"Sr–P": 2.99, "Sr–As": 3.02, "Sr–Cl": 3.2}, "neighbours": {"Sr1": "2 P at 3.00 Å, 1 As at 3.03 Å and 3 Cl (1 at 3.20 and 2 at 3.23 Å) [SrP₂AsCl₃ octahedron, angles 87 to 96°]", "Sr2": "1 P at 2.99 Å, 2 As at 3.02 Å and 3 Cl (2 at 3.21 and 1 at 3.24 Å) [SrPAs₂Cl₃ octahedron, angles 87 to 96°]", "As": "6 Sr (4 at 3.02 and 2 at 3.03 Å)", "P": "6 Sr (2 at 2.99 and 4 at 3.00 Å)", "Cl1": "6 Sr (4 at 3.23 and 2 at 3.24 Å)", "Cl2": "6 Sr (2 at 3.20 and 4 at 3.21 Å)"}, "lowest_mixture_of_other_formulas": [{"formula": "Sr2AsCl", "space_group": "I4_1/amd", "share_of_atoms": 0.5, "formation_energy_eV_per_atom": -2.015, "structure_is_from": "our own calculations"}, {"formula": "Sr2PCl", "space_group": "I4_1/amd", "share_of_atoms": 0.5, "formation_energy_eV_per_atom": -1.99, "structure_is_from": "our own calculations"}], "energy_above_that_mixture_meV_per_atom": 19}, "notes_on_the_results": {"notes": ["Through its 1 As, 2 P and 3 Cl, Sr1 shares edges with 12 Sr, and corners with 6 Sr (Sr–P/As/Cl–Sr 180°). Through its 2 As, 1 P and 3 Cl, Sr2 shares edges with 12 Sr, and corners with 6 Sr (Sr–P/As/Cl–Sr 180°).", "The formation energy is relative to fcc Sr (ferromagnetic in r²SCAN+rVV10, unlike the real metal; the moments lower that metal by about 8 meV per Sr atom), grey As, black P (measured enthalpies usually start from red P or else from white P, which lies higher) and Cl₂ molecules.", "No moments survive from a start with parallel spins.", "The band gap is direct, at Γ. The conduction bands are as low at the zone-boundary point k = (0.5, 0.5, −0.5), to within 0.01 eV. Here k is in the reciprocal axes of the conventional cell."], "on_the_method": {"known_error": "On compounds with a large volume per atom in our tests, it missed measured formation enthalpies by 0.06 eV per atom and volumes by 1.7% on average. Its competing phases and elements may have used any of our builds. Put on one zero, their energies agreed within 0.13 meV per atom in nine of ten, but about one magnetic run in fifty ended in another state."}}, "run_times": {"relaxation_and_ground_state": ["The learned potential PET-MAD, first guess at the structure, which DFT may not use (8 atoms): 10 s on 4 vCPUs (AMD EPYC).", "r²SCAN+rVV10 single point, 2 runs (8 atoms): 15 s (36 k-points, spin-polarised) and 42 s (168 k-points) on 4 vCPUs (Intel Xeon).", "r²SCAN+rVV10 relaxation (8 atoms, 36 k-points, 5 steps): 12 s on 4 vCPUs (Intel Xeon).", "r²SCAN+rVV10 single point with band energies (8 atoms, 45 k-points, bands at 108 k-points): 5 s on 16 vCPUs (Intel Xeon).", "r²SCAN+rVV10 single point with band energies, 2 runs (8 atoms, 45 k-points): 17 s (bands at 10 k-points) and 34 s (bands at 40 k-points) on 4 vCPUs (Intel Xeon).", "Together these used 10 vCPU-minutes."]}}